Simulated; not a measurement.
{"formula": "NaI", "space_group": "Fm-3m", "property": "relaxed structure and ground state", "method": {"name": "r²SCAN-L", "program": "VASP 6.6.1", "in_general": "The crystal is relaxed with density functional theory in VASP, a plane-wave PAW code, using r²SCAN-L, a meta-GGA functional that takes the density's Laplacian in place of the orbitals' kinetic energy, with spin. DFT starts from a learned potential's guess (PET-MAD or PET-OMat) where that lies near the starting structure, and from the starting structure too where the guess goes far. A few collinear magnetic orders are tried wherever a moment survives, and the relaxation keeps the starting symmetry unless such an order lowers it. All this is at 0 K, for perfectly ordered crystals, without zero-point energy, spin–orbit coupling, a Hubbard U or long-range dispersion forces. VASP gives the energies, forces and stresses, and our own optimiser moves the atoms and the cell, with the stress corrected for the finite cutoff. With moments it converges badly in VASP at these settings. In our tests on 16 small magnets a tenth of its runs failed, and only four crystals had a result after four or more hours on 16 CPUs. Four elements that it doesn't take here converged in it to energies that seem too low by over 0.1 eV per atom, and a compound could do the same.", "caveats": ["Spin–orbit coupling, which is left out, may narrow this gap. In our tests on 207 iodides, pooled over methods from PBE and r²SCAN to hybrids and G₀W₀, it took 0.2 eV off the gap in the median, and up to 0.5.", "In our tests this functional took one or more elements, which it isn't run on, to energies that seem too low by over 0.1 eV per atom. A compound could do the same."]}, "structure": {"cell": {"a": 6.432}, "sites": [["Na", "4a", 0, 0, 0], ["I", "4b", 0.5, 0.5, 0.5]], "relaxed_in": "r²SCAN-L", "starting_structure": "a measured one from the Crystallography Open Database", "before_relaxation": {"space_group": "Fm-3m", "cell": {"a": 6.473}, "sites": [["Na", "4a", 0, 0, 0], ["I", "4b", 0.5, 0.5, 0.5]]}}, "values": {"volume_Å3_per_atom": 33.26, "density_g_per_cm3": 3.74, "formation_energy_eV_per_atom": -1.426, "band_gap_eV": 4.31, "least_direct_gap_eV": 4.31, "magnetic_order": "none"}, "measured": ["Measured at an unlisted temperature: a = 6.473 Å (Wyckoff, Crystal Structures, volume 1, 1963; COD 9008681). The relaxed volume is 1.9% smaller."], "notes_on_the_results": {"notes": ["Relaxed NaI: space group Fm-3m, 2 atoms in the primitive cell, 33.26 Å³ per atom, 3.74 g/cm³", "Neighbours: Na has 6 I at 3.22 Å [NaI₆ octahedron]. I has 6 Na at 3.22 Å.", "Formation energy: −1.426 eV per atom, from bcc Na (space group Im-3m) and solid I₂ (space group Cmce).", "Magnetism: no moments survive from a start with parallel spins.", "Band gap (r²SCAN-L): 4.31 eV, direct, at Γ. Spin–orbit coupling, which is left out, may narrow this gap. In our tests on 207 iodides, pooled over methods from PBE and r²SCAN to hybrids and G₀W₀, it took 0.2 eV off the gap in the median, and up to 0.5."]}, "run_times": {"this_calculation": ["VASP, r²SCAN-L single point, 2 runs (2 atoms): 32 s (4×4×4 k-mesh, spin-polarised, light settings) and 37 s (7×7×7 k-mesh) on 4 vCPUs (Intel Xeon).", "The learned potential PET-OMat, finite-difference Hessian to precondition DFT's relaxation (2 atoms): 7 s on 4 vCPUs (AMD EPYC).", "VASP, r²SCAN-L relaxation (2 atoms, 4×4×4 k-mesh, 3 steps): 2.7 min on 4 vCPUs (AMD EPYC).", "VASP, r²SCAN-L single point with band energies (2 atoms, 5×5×5 k-mesh, bands at 49 k-points): 67 s on 4 vCPUs (Intel Xeon).", "Together these used 20 vCPU-minutes."]}}